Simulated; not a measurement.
{"formula": "Ca4ScZn5", "space_group": "P4/mmm", "property": "surface energy and work function", "of": {"face": "(0 0 1)", "terminations": ["Ca, with Zn at 1.87 Å, Ca at 3.74 Å, Zn at 5.59 Å, Ca at 7.48 Å and Zn at 9.47 Å beneath it as cut", "Zn, with Ca at 1.90 Å and Zn at 3.89 Å beneath it as cut"]}, "method": {"name": "r²SCAN on a slab", "program": "dft", "known_error": "In our r²SCAN tests, work functions were 0.2 eV too low on average and up to 0.7 (37 faces of 16 crystals), and five elements' mean surface energies within 21% of measurement; compounds' are untested."}, "notes": ["The surface stress is rough: in our test on one face of a metal, it went from 0.8 to 1.9 N/m with the mesh and the thickness.", "The cut breaks 31.4 Ca–Zn (3.13 Å) bonds per nm², for the two new faces together.", "The slab's two sides differ, so its energy and stress are their means, and any pair of numbers is in the order of the terminations.", "The slab is bare and stoichiometric. A learned potential (PET-OMat) chose its cut and starting positions, from which r²SCAN relaxed it, with its middle held. A reconstruction may have been missed, and no other thickness was tried."], "structure": {"cell": {"a": 3.568, "c": 18.064}, "sites": [["Ca", "2g", 0, 0, 0.1893], ["Ca", "2g", 0, 0, 0.3965], ["Sc", "1a", 0, 0, 0], ["Zn", "1d", 0.5, 0.5, 0.5], ["Zn", "2h", 0.5, 0.5, 0.0791], ["Zn", "2h", 0.5, 0.5, 0.2943]], "relaxed_in": "r²SCAN", "starting_structure": "a calculated one from the Alexandria database", "slab": {"atoms": 10, "thickness_A": 18.1, "surface_cell": {"a": 3.57, "b": 3.57, "gamma": 90.0}}}, "values": {"mean_surface_energy_J_per_m2": 0.98, "work_function_eV": [3.1, 3.75], "mean_tensile_surface_stress_averaged_over_directions_N_per_m": 0.5, "outer_atoms_move_out_from_slab_middle_A": [{"Ca": -0.06}, {"Zn": -0.05}]}, "ground_state": {"method": "r²SCAN", "program": "dft", "energy_above_hull_meV_per_atom": 29, "magnetic_order": "none"}, "notes_on_the_results": {"notes": ["Another cut of this face gives 1.01 J/m², as the mean of its two sides."]}, "run_times": {"this_property": ["The learned potential PET-OMat, first guess at the structure, which DFT may not use (10 atoms): 8 s on 4 vCPUs (AMD EPYC).", "The learned potential PET-OMat, screening and relaxations of candidate slabs, 3 runs (at most 112 atoms): from 35 s (1 face) to 4.7 min (15 faces) on 16 vCPUs (AMD EPYC), summing to 6.0 min.", "r²SCAN relaxation in a fixed cell, 5 runs (cell with vacuum): from 17 s (10 atoms, 121 k-points, 4 steps) to 2.1 min (30 atoms, 22 k-points, 4 steps) on 16 vCPUs, summing to 5.3 min.", "r²SCAN single point, 6 runs: from 18 s (10 atoms, 1,024 k-points) to 43 s (30 atoms, 48 k-points, cell with vacuum) on 16 vCPUs, summing to 3.1 min.", "r²SCAN single point, 2 runs (10 atoms, 256 k-points, cell with vacuum): 51 to 53 s each on 4 vCPUs (Intel Xeon).", "Together these used 4.0 vCPU-hours.", "These runs were for 5 cuts of its faces together."]}}